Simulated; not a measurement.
{"formula": "C4H10N2S", "space_group": "P2_1/c", "property": "band gap", "method": {"name": "HSE06, without phonons or spin–orbit coupling, but for the values that name the coupling", "program": "dft", "known_error": "In our tests on crystals of molecules or rare-gas atoms, HSE06's gap was 2 to 4.6 eV narrower than our G₀W₀'s and 3.8 narrower than one measured band gap, though 0.3 above one edge of absorption."}, "notes": ["HSE06's band edges were sought on its k-mesh, at points where the ground state's bands lie at or near their edges, and where its own levels pointed to a narrower gap. So a place that symmetry doesn't fix is usually taken from those bands, and is only rough.", "Coordinates of k are in the reciprocal axes of the conventional cell."], "values": {"band_gap_eV": 5.04, "gap_type": "indirect", "valence_top_at": "near k = (0.16, 0, 0.07)", "conduction_bottom_at": "near k = (0.27, 0.08, −0.13)", "least_direct_gap_eV": 5.07, "least_direct_gap_at": "near k = (0.23, 0, −0.03)", "band_gap_with_spin_orbit_eV": 5.04}, "structure": {"cell": {"a": 4.841, "b": 11.53, "c": 11.12, "beta": 105.22}, "sites": [["C", "4e", 0.0071, 0.1364, 0.3275], ["C", "4e", 0.0761, 0.0939, 0.1161], ["C", "4e", 0.3164, 0.243, 0.7379], ["C", "4e", 0.3844, 0.6253, 0.8631], ["H", "4e", 0.0284, 0.644, 0.467], ["H", "4e", 0.0666, 0.5241, 0.3733], ["H", "4e", 0.0958, 0.7122, 0.1443], ["H", "4e", 0.1532, 0.5696, 0.2074], ["H", "4e", 0.1651, 0.1032, 0.4095], ["H", "4e", 0.1996, 0.6257, 0.7818], ["H", "4e", 0.272, 0.0547, 0.1029], ["H", "4e", 0.3121, 0.6353, 0.9476], ["H", "4e", 0.3642, 0.2317, 0.0604], ["H", "4e", 0.492, 0.5415, 0.8654], ["N", "4e", 0.1383, 0.1657, 0.2278], ["N", "4e", 0.4248, 0.2209, 0.6405], ["S", "4e", 0.4058, 0.1578, 0.8672]], "relaxed_in": "r²SCAN+rVV10", "starting_structure": "a measured one from the Crystallography Open Database"}, "ground_state": {"method": "r²SCAN+rVV10", "program": "dft", "energy_above_hull_meV_per_atom": 131, "band_gap_eV": 4.14, "magnetic_order": "none"}, "notes_on_the_results": {"notes": ["At their nearest, the two edges' k-points lie 0.18 Å⁻¹ apart.", "Spin–orbit coupling doesn't change the gap in r²SCAN on this structure, and so is taken not to change HSE06's."]}, "run_times": {"this_property": ["HSE06 single point with band energies (68 atoms, 12 k-points, bands at 9 k-points): 30 s on 32 vCPUs (Intel Xeon).", "r²SCAN single point, 2 runs (68 atoms): 26 s (20 k-points) and 70 s (72 k-points) on 4 vCPUs (Intel Xeon).", "r²SCAN single point with band energies, 3 runs (68 atoms, 20 k-points): from 11 s (bands at 47 k-points) to 15 s (bands at 26 k-points) on 16 vCPUs (AMD EPYC), summing to 41 s.", "r²SCAN+SOC single point with band energies (68 atoms, 20 k-points, with a search for the band edges over many further k-points): 26 s on 16 vCPUs (Intel Xeon).", "Together these used 40 vCPU-minutes.", "Of these, the runs added for a study of the band edges with spin–orbit coupling (methods run: r²SCAN, r²SCAN+SOC) used 24 vCPU-minutes.", "A calculation may also rest on runs that weren't added for it."]}}